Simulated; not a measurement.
{"formula": "V4Mn2Fe3", "space_group": "P-3m1", "property": "relaxed structure and formation energy", "method": {"name": "r²SCAN", "program": "dft", "known_error": "On magnetic metals in our tests, it missed measured formation enthalpies by 0.08 eV per atom and volumes by 2% on average. Its competing phases and elements may have used any of our builds. Put on one zero, their energies agreed within 0.13 meV per atom in nine of ten, but about one magnetic run in fifty ended in another state."}, "notes": ["A learned potential took the relaxation's first steps, and DFT finished it. No distortion of lower symmetry was looked for, except any that an order of spins or orbitals brings, so the crystal may be unstable against one.", "The hull is built from a list of measured and predicted phases of these elements, in the same method. Most of those were relaxed by a learned potential and then loosely by DFT, which in a few left the potential's cell as it was.", "In our tests the cohesive energies of 22 transition metals missed by 0.4 eV per atom on average, and a compound carries its elements' errors in proportion.", "The states at the Fermi level are averaged over about 0.1 eV.", "A label such as V1 counts that element's sites, in the structure's order.", "The formation energy is relative to bcc V, antiferromagnetic δ-Mn (lower in r²SCAN than its usual form) and ferromagnetic bcc Fe.", "Our list of phases has no other structure of this formula, so none was compared.", "r²SCAN puts the magnetic metals Cr, Fe and Co too low in energy beside many of their compounds, so one that has been made can seem unstable, most of all where that element is among its competing phases. In our tests, the formation energies of CoSb, Co₂P, Zr₂Co, HfCo₂, FeGe, FeSi and Cr₃Si lay about 0.1 to 0.2 eV per atom above measured ones, but those of Pt's alloys with Cr or Fe (CrPt₃, FePt, FePt₃ and Fe₃Pt) lay about as far below.", "r²SCAN can give a metal moments that are too large, or that the real one lacks, and can choose the wrong order.", "r²SCAN's large moments on V made several metals' volumes over 5% too large in our tests."], "structure": {"cell": {"a": 4.141, "c": 7.808}, "sites": [["V", "2c", 0, 0, 0.3336], ["V", "2d", "1/3", "2/3", 0.1112], ["Mn", "2d", "1/3", "2/3", 0.7779], ["Fe", "1a", 0, 0, 0], ["Fe", "2d", "1/3", "2/3", 0.4417]], "relaxed_in": "r²SCAN", "before_relaxation": {"source": "a calculated one from the Alexandria database", "space_group": "P-3m1", "cell": {"a": 4.045, "c": 7.542}, "sites": [["V", "2c", 0, 0, 0.3311], ["V", "2d", "1/3", "2/3", 0.1106], ["Mn", "2d", "1/3", "2/3", 0.7822], ["Fe", "1a", 0, 0, 0], ["Fe", "2d", "1/3", "2/3", 0.4423]]}}, "values": {"formation_energy_eV_per_atom": -0.126, "energy_above_hull_meV_per_atom": 40, "cohesive_energy_eV_per_atom": 4.47, "band_gap_eV": 0.0, "states_at_fermi_level_per_eV_per_atom": 0.46, "unenhanced_sommerfeld_coefficient_mJ_per_K2_per_mol_of_atoms": 1.1, "density_g_per_cm3": 6.89, "volume_Å3_per_atom": 12.88, "magnetic_order": "ferrimagnetic", "kind_of_order_is_decided_in_this_method": true, "net_moment_μB_per_formula_unit": 4.99, "dimensions_of_bonding": 3, "is_polar": false, "nearest_neighbours_Å": {"V–Fe": 2.54, "V–Mn": 2.54}, "neighbours": {"V1": "7 Fe (3 at 2.54, 1 at 2.60 and 3 at 2.97 Å), 3 Mn at 2.54 Å and 4 V (1 at 2.60 and 3 at 2.95 Å)", "V2": "4 Mn (3 at 2.54 and 1 at 2.60 Å), 4 Fe (3 at 2.54 and 1 at 2.58 Å) and 6 V at 2.95 Å", "Mn": "7 V (6 at 2.54 and 1 at 2.60 Å) and 7 Fe (1 at 2.63, 3 at 2.94 and 3 at 2.95 Å)", "Fe1": "8 V (6 at 2.54 and 2 at 2.60 Å) and 6 Mn at 2.95 Å", "Fe2": "7 V (3 at 2.54, 1 at 2.58 and 3 at 2.97 Å), 3 Fe at 2.56 Å and 4 Mn (1 at 2.63 and 3 at 2.94 Å)"}, "lowest_mixture_of_other_formulas": [{"formula": "VFe2", "space_group": "I4/mmm", "share_of_atoms": 0.467, "formation_energy_eV_per_atom": -0.127, "structure_is_by_analogy": true}, {"formula": "VMn", "space_group": "Pm-3m", "share_of_atoms": 0.444, "formation_energy_eV_per_atom": -0.224, "structure_is_from": "the Materials Project"}, {"formula": "V3Fe", "space_group": "P4/mmm", "share_of_atoms": 0.089, "formation_energy_eV_per_atom": -0.085, "structure_is_by_analogy": true}], "energy_above_that_mixture_meV_per_atom": 40}, "run_times": {"relaxation_and_ground_state": ["The learned potential PET-OMat, first guess at the structure, which DFT may not use (9 atoms): 9 s on 4 vCPUs (AMD EPYC).", "r²SCAN single point, 2 runs (9 atoms, spin-polarised): 26 s (108 k-points) and 48 s (450 k-points, light settings) on 4 vCPUs (AMD EPYC).", "r²SCAN relaxation, 2 runs (spin-polarised): 14 s (9 atoms, 405 k-points, 7 steps) and 86 s (18 atoms, 200 k-points, 12 steps) on 16 vCPUs (AMD EPYC).", "r²SCAN single point, 65 runs (9 atoms, light settings): from 9 s (450 k-points) to 65 s (450 k-points, spin-polarised) on 4 vCPUs (AMD EPYC), summing to 35 min.", "r²SCAN single point, 11 runs (spin-polarised): from 10 s (9 atoms, 972 k-points) to 32 s (18 atoms, 432 k-points) on 16 vCPUs (AMD EPYC), summing to 4.0 min.", "r²SCAN single point with band energies (9 atoms, 972 k-points, bands at 238 k-points, spin-polarised): 14 s on 16 vCPUs (AMD EPYC).", "Together these used 4.0 vCPU-hours."]}}